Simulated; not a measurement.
{"formula": "CaYAgTeSe2", "space_group": "Cmcm", "property": "band gap under pressure", "method": {"name": "r²SCAN+rVV10, from cells of slightly less and more volume with the shape and atoms relaxed, at 0 K", "program": "dft", "known_error": "In our tests of r²SCAN on nine mostly stiff crystals without moments, the gap's dE/d ln V was on average 1.0 eV from the measured one and its dE/dP 7 meV per GPa, though a soft crystal's error per GPa can be many times that."}, "notes": ["The slopes leave out spin–orbit coupling, which can change them.", "The remaining notes are on the crystal's structure and ground state.", "r²SCAN+rVV10 puts Cu's and Ag's filled d levels too high, so such a compound's gap is typically 0.6 to 1.1 eV too narrow, and can close."], "caution": "Some of these results are doubtful; see the notes after them.", "structure": {"cell": {"a": 4.095, "b": 13.902, "c": 11.134}, "sites": [["Ag", "4c", 0, 0.4795, 0.25], ["Ca", "4c", 0, 0.7851, 0.25], ["Y", "4a", 0, 0, 0], ["Te", "4c", 0, 0.1114, 0.25], ["Se", "8f", 0, 0.3634, 0.0665]], "relaxed_in": "r²SCAN+rVV10", "starting_structure": "a calculated one from the Open Quantum Materials Database"}, "values": {"gap_slope_with_pressure_meV_per_GPa": 3.4, "gap_slope_with_log_volume_eV": -0.15, "least_direct_gap_slope_with_log_volume_eV": -0.18, "hydrostatic_bulk_modulus_GPa": 43.3}, "ground_state": {"method": "r²SCAN+rVV10", "program": "dft", "energy_above_hull_meV_per_atom": 98, "band_gap_eV": 1.21, "band_gap_with_spin_orbit_eV": 1.13, "magnetic_order": "none"}, "notes_on_the_results": {"notes": ["With 2% less and more volume (steps of 0.02 in ln V), and the shape and atoms relaxed, the pressure changes by +0.91 and −0.82 GPa, which is a bulk modulus of 43.3 GPa. Each 1% of volume changes a by 0.23%, b by 0.39% and c by 0.38%.", "The r²SCAN+rVV10 gap changes by +3 meV when squeezed and by −3 meV when stretched, so dE/d ln V is −0.15 eV and dE/dP is 3.4 meV per GPa.", "The least direct gap changes by +3 meV when squeezed and by −4 meV when stretched, so its dE/d ln V is −0.18 eV and its dE/dP is 4.3 meV per GPa.", "In this method a strain lowers the structure's energy, so it is mechanically unstable, and these results are for it with its symmetry kept.", "A slope of under 1 eV in the volume is within the method's error, so even its sign is unsure."]}, "run_times": {"this_property": ["r²SCAN+rVV10 relaxation in a fixed cell, 6 runs (12 atoms, 144 k-points): from 19 s (3 steps) to 37 s (5 steps) on 16 vCPUs (Intel Xeon), summing to 2.6 min.", "r²SCAN+rVV10 single point with band energies, 2 runs (12 atoms, 40 k-points, bands at 32 k-points): 20 s each on 4 vCPUs (Intel Xeon).", "r²SCAN+rVV10 single point with band energies (12 atoms, 40 k-points, bands at 55 k-points): 11 s on 16 vCPUs (Intel Xeon).", "Together these used 48 vCPU-minutes."]}}